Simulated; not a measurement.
{"formula": "HfZrCuIn", "space_group": "P4mm", "property": "optical response and colour of a metal", "method": {"name": "r²SCAN", "program": "dft", "known_error": "In our tests on 21 metals, its reflectance near 633 nm missed the measured one by 4 percentage points in the median, but by 19 to 28 in copper, TiN and AuAl₂, and in an earlier test by 38 in VN."}, "notes": ["The spectrum is that of independent particles, without local fields or spin–orbit coupling. The free electrons' damping isn't calculated, but taken as 0.1 eV. The transitions between bands are smeared by 0.1 eV, and their lifetimes, which would smooth peaks and dips, are left out.", "A reflectance is a flat surface's at normal incidence, and the colour is that of its mirror reflection in daylight. They and ε are means over polarisations. The film is free-standing and has that mean ε, and the sunlight is AM1.5G. The sphere is far smaller than the wavelength, and a value for a range is a mean over photon energy.", "r²SCAN puts the filled d bands of Cu too high, so any transitions from them begin too low, in a true metal by some tenths of an eV.", "The lowest plasmon is taken as the first energy at which ε₁ rises through zero with an ε₂ under 2, or under 5 if that zero is sharp. The strongest peak of energy loss can lie far higher. Over 8 eV ε₁ often grazes zero, so the plasmon can be many eV wide, and another zero could have counted. Its energy hasn't been tested against measurement."], "structure": {"cell": {"a": 3.108, "c": 7.951}, "sites": [["Hf", "1a", 0, 0, 0], ["Zr", "1a", 0, 0, 0.443], ["Cu", "1b", 0.5, 0.5, 0.2145], ["In", "1b", 0.5, 0.5, 0.7231]], "relaxed_in": "r²SCAN", "starting_structure": "a calculated one from the Alexandria database"}, "values": {"unscreened_plasma_energy_of_free_electrons_eV": 3.56, "least_unscreened_plasma_energy_over_polarisations_eV": 3.27, "polarisation_of_plasmon_and_onset": "across c", "lowest_plasmon_eV": 14.33, "interband_onset_eV": null, "reflectance_percent": {"450 nm": 43, "550 nm": 48, "633 nm": 53, "650 nm": 55}, "permittivity_at_633_nm": {"ε1": -3.1, "ε2": 15}, "interband_ε2": {"0.5 eV": 76, "0.75 eV": 61, "1 eV": 40, "1.25 eV": 29, "1.5 eV": 27, "2 eV": 14, "3 eV": 13, "5 eV": 8.9}, "plasmonic_quality_−ε1/ε2_at_633_nm": 0.22, "colour_CIELAB": {"L*": 75, "a*": 2, "b*": 5, "C*": 6}, "sunlight_absorbed_by_an_opaque_piece_percent": 42, "daylight_through_a_10_nm_film_percent": 31, "width_of_hyperbolic_range_eV": 0.0, "absorption_of_a_small_sphere_in_water_um2_per_um3": {"400 to 700 nm": 18, "700 to 1350 nm": 5.1}, "mean_interband_ε2_from_800_to_2500_nm": 45}, "ground_state": {"method": "r²SCAN", "program": "dft", "energy_above_hull_meV_per_atom": 103, "magnetic_order": "none"}, "notes_on_the_results": {"notes": ["The free electrons' plasma energy is 3.56 eV (3.7 across c and 3.3 along c). The plasmon is given for light polarised across c, where the crystal conducts best. That polarisation's ε₁ first rises through zero at 2.03 eV, but with an ε₂ of 14 that is too damped to count as a plasmon. The lowest zero that is sharp, or has little loss, is the plasmon at 14.33 eV.", "Up to 8 eV, the mean ε₂ of the transitions between bands has a local peak of 12 at 5.4 eV. For light polarised across c, the ε₂ of the transitions between bands is already over 1 at 0.3 eV, the lowest energy that is looked at, so no onset is given. A clear window, in which it stays under 1 just above the plasmon, is looked for only where the plasmon lies under 5 eV.", "At 633 nm, depending on the polarisation, it reflects 50% across c and 59% along c, a contrast of 9 points.", "The absorption of a small sphere of it in water has no strong, clear peak between 0.5 and 5 eV, but rises to 50 μm² per μm³ by 5 eV. The sphere's plasmon needs ε₁ near −3.5 and a small ε₂.", "From 3.66 eV to 4.95 eV, ε₁ is negative for one polarisation and positive for another, and that is the widest of several such stretches. But to count as hyperbolic it has to be larger in size than ε₂ in both, and no such range is 0.05 eV wide. Within that stretch it comes nearest at 3.96 eV, where ε is −3.7 + 14i across c and 2.8 + 10i along c."]}, "run_times": {"this_property": ["r²SCAN single point with independent-particle optics (4 atoms, 768 k-points, 192-point k-mesh for the optics, 69 bands, k·p interpolation between the k-points): 47 s on 4 vCPUs (AMD EPYC)."]}}